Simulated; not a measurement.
{"material": "amorphous SiO₂/largely crystalline HfO₂ with an oxide layer of 75% P and 25% Po", "family": "dipole layers between amorphous silica and largely crystalline hafnia", "design": {"dopant": "P", "codopant": "Po", "share": 25}, "added_cations_1e14_per_cm2": {"P": 5.44, "Po": 1.81}, "method": "Learned potentials made this structure. NEP89 quenched the two films, and PET-MAD relaxed them, and then, with every mass set to 25 u, melted the middle of the stack at 5000 K, held it at 3200 K for 4.5 ps, cooled it to 1400 K in 9 ps and then to 100 K, and relaxed it. r²SCAN at 500 eV (PAW, Γ point, dipole correction) then relaxed it for up to 12 steps, towards 0.12 eV/Å. Atoms tagged 0 stayed where the potentials put them, and those tagged 2 moved as one body. The undoped stacks' and crystalline oxides' values were calculated beforehand in the DFT code, with the same PAW files. A threshold shift is the vacuum step of a blank, which is the same stack with a layer of HfO₂, less this stack's. In trials with P alone, no chain of bonds joined the silica to the hafnia in 3 of 16 cells. The shift of such a cell is that of two separate faces with the oxide between them, and not of a bonded gate stack.", "check_against_measurements": "This method missed its check: for six elements, differences between mean shifts were 0.32 V off, where 0.25 was allowed and predicting no change gives 0.44. That supports a large change's direction, and not its size. The other quantities are unchecked. No measured shift was compared for P. No measured shift was compared for Po.", "limits": "There is no silicon channel, gate metal or fixed charge, and the layer was put at the interface by hand. The potentials have no explicit long-range electrostatics. PET-MAD's energies favour large dipoles more than r²SCAN's do, so it probably exaggerates differences between layers. The slab's free faces can set its gap. The melt's height is fixed by an assumed volume for each oxide, which the added thickness mostly repeats.", "note": "This is one small glass. Its step scatters from glass to glass by 0.6 to 1.2 V, depending on the layer, so only the mean of many is a prediction. A state's shares are as the DFT code divides it among the atoms, and another division would give other shares.", "zero_of_the_shifts": "The blank only adds HfO₂ to HfO₂, which should shift nothing, yet its vacuum step lies 0.26 ± 0.05 V from that of the stack with no layer, for an unknown cause. So the zero of these shifts is unsure by about that much, and those from the blank were mostly more negative than the measured ones.", "threshold_shift_of_all_cells_V": {"mean": -1.216, "standard_error": 0.086, "cells": 121, "mean_from_the_stack_with_no_layer": -0.967}, "r2SCAN": {"vacuum_step_hafnia_less_silica_eV": -2.394, "slab_gap_eV": 1.66, "highest_filled_state_shares": {"Si": 0.05, "O": 0.94, "Hf": 0.0, "P": 0.0, "Po": 0.0}, "lowest_empty_state_shares": {"Si": 0.01, "O": 0.44, "Hf": 0.01, "P": 0.04, "Po": 0.5}, "threshold_shift_V": 1.233, "largest_force_left_eV_per_angstrom": 1.081, "dopants": {"P": {"effective_coordination_number": 3.95, "oxygen_bond_angstrom": 1.536, "share_of_its_oxygens_on_Si": 0.3, "share_of_its_oxygens_on_Hf": 0.43}, "Po": {"effective_coordination_number": 4.39, "oxygen_bond_angstrom": 2.157, "share_of_its_oxygens_on_Si": 0.2, "share_of_its_oxygens_on_Hf": 0.4}}, "Si_O_Si_bridges": 43, "oxygens_on_one_Si": 11, "O_O_bonds": 0}, "structure_from_the_learned_potentials": {"cell_angstrom": [10.5, 10.5, 30.0], "elements": "Si Si O O Si O Si O Si Si O O O O O O Si O O Si O O Si O O O O O Si O O O O Si O O Si Si O O Si O Si Si O O Si Si O O O O O O Si O O O O O O O Si O O Si O Si Si O O Si O O O O O O Hf O Hf O O O Hf O O O O O O O Hf O O Hf O O O Hf O Hf Hf Hf Hf O Hf O Hf Hf O Hf O O O O O Hf O O Hf Hf O O Hf Hf O O O O O O O O O Hf Hf O O O Hf O Hf Hf O P P O P P O O O Po Po O O P O O O O P O O O O O O O O", "tags": "010100001110000111011110010011111110011000011100010101100011100111101110222111122111211111221222111121221221211221212112212121111211122211211112111111111111111111111111111", "positions_angstrom": [[4.026, 0.804, 6.064], [9.091, 4.105, 10.611], [7.85, 9.579, 5.218], [7.474, 7.069, 9.632], [6.425, 9.243, 5.975], [7.815, 1.216, 8.431], [9.622, 6.257, 5.893], [5.628, 2.714, 8.711], [4.816, 6.163, 11.877], [2.839, 2.582, 10.776], [3.488, 3.878, 10.04], [0.784, 2.546, 5.373], [5.471, 4.987, 5.424], [0.204, 5.222, 5.192], [9.85, 6.064, 7.512], [4.941, 7.698, 8.737], [7.027, 2.337, 9.452], [1.852, 9.84, 9.412], [6.724, 6.075, 7.485], [6.101, 6.648, 8.842], [10.325, 4.656, 9.733], [4.046, 2.121, 11.789], [0.319, 2.82, 12.773], [9.876, 7.841, 5.546], [8.093, 5.905, 5.383], [6.268, 6.864, 11.893], [2.8, 4.302, 5.312], [1.184, 4.244, 7.385], [7.738, 6.759, 11.175], [6.522, 2.41, 11.09], [1.746, 6.049, 9.039], [2.371, 1.766, 9.459], [6.37, 4.943, 14.721], [4.718, 4.061, 8.988], [5.655, 5.223, 9.61], [3.598, 0.368, 7.597], [8.024, 10.09, 8.341], [2.133, 6.396, 10.552], [6.81, 6.026, 16.896], [4.524, 2.376, 5.908], [1.084, 0.961, 5.676], [5.212, 10.276, 5.591], [9.383, 9.387, 5.787], [8.919, 9.449, 11.36], [9.578, 3.032, 11.69], [2.985, 8.929, 14.387], [1.238, 4.073, 5.774], [2.177, 0.593, 8.386], [4.113, 4.438, 7.565], [5.003, 9.564, 12.961], [6.049, 7.687, 5.577], [3.722, 6.464, 10.721], [2.629, 0.649, 5.195], [8.339, 9.661, 9.862], [6.149, 3.357, 15.207], [6.734, 9.429, 7.578], [9.28, 9.691, 7.393], [1.032, 0.646, 7.264], [8.136, 3.494, 9.466], [1.526, 2.692, 11.682], [1.25, 7.7, 10.84], [10.432, 10.447, 5.094], [4.257, 4.004, 6.007], [8.016, 10.248, 12.442], [8.372, 5.304, 11.428], [1.449, 9.276, 10.861], [0.021, 9.879, 11.36], [0.467, 5.274, 8.405], [5.404, 2.95, 12.185], [8.759, 7.869, 11.757], [7.339, 2.798, 16.145], [6.55, 6.152, 5.89], [5.573, 9.838, 24.094], [8.039, 8.419, 22.751], [3.023, 9.962, 24.207], [0.205, 8.541, 18.916], [2.569, 2.925, 20.537], [0.228, 1.223, 22.084], [1.535, 2.834, 18.721], [0.046, 9.99, 24.25], [9.875, 1.415, 23.897], [3.716, 9.116, 18.557], [0.369, 8.251, 22.244], [5.089, 6.104, 19.397], [9.642, 4.753, 23.764], [8.492, 9.303, 18.013], [0.189, 9.683, 14.24], [5.436, 0.866, 18.242], [5.54, 10.019, 15.815], [0.173, 4.859, 21.999], [3.134, 6.62, 24.135], [8.063, 4.567, 22.58], [4.158, 1.255, 20.169], [0.638, 3.078, 24.044], [8.508, 6.445, 24.225], [6.794, 10.024, 22.524], [0.349, 1.109, 15.784], [2.737, 4.497, 18.538], [5.353, 5.07, 22.033], [1.273, 8.255, 15.38], [5.602, 1.363, 22.288], [4.418, 8.031, 20.121], [4.278, 8.302, 23.645], [1.968, 3.074, 22.518], [3.982, 10.45, 16.897], [2.79, 8.329, 22.231], [1.679, 10.025, 22.601], [6.816, 7.386, 14.778], [4.33, 1.115, 23.898], [9.324, 1.32, 20.206], [7.836, 6.264, 20.771], [9.7, 8.094, 23.802], [0.448, 6.505, 24.106], [2.917, 6.605, 20.537], [2.868, 4.867, 22.29], [8.35, 2.668, 21.235], [5.855, 1.806, 24.906], [3.866, 4.793, 20.278], [5.374, 10.144, 20.545], [8.725, 3.025, 24.606], [7.004, 6.394, 22.707], [8.871, 4.429, 20.595], [8.113, 0.935, 23.176], [5.048, 3.022, 19.666], [4.397, 5.002, 23.799], [7.06, 6.357, 18.868], [5.028, 3.39, 16.429], [2.415, 10.145, 20.614], [10.07, 8.151, 16.503], [3.554, 3.079, 23.968], [7.917, 1.496, 18.722], [0.857, 6.827, 13.863], [2.978, 1.28, 15.711], [5.626, 6.831, 24.081], [2.808, 1.211, 22.376], [1.761, 6.529, 22.536], [6.503, 2.789, 18.013], [5.498, 8.083, 21.942], [6.086, 4.358, 24.586], [6.269, 8.22, 19.071], [1.679, 9.873, 18.795], [2.929, 1.22, 18.476], [6.926, 10.124, 19.05], [6.915, 2.872, 23.666], [10.299, 3.381, 19.576], [3.694, 8.769, 13.051], [1.324, 5.472, 13.362], [8.068, 10.298, 20.706], [9.558, 8.203, 17.934], [9.953, 0.458, 14.593], [8.57, 0.244, 15.164], [5.025, 4.58, 12.235], [2.588, 5.03, 14.125], [6.853, 9.557, 14.173], [3.1, 5.106, 16.279], [4.656, 6.514, 15.757], [1.599, 2.485, 14.099], [6.169, 6.252, 15.542], [4.017, 7.238, 12.966], [1.491, 3.067, 16.615], [0.22, 4.391, 13.473], [2.764, 9.38, 11.939], [1.654, 1.986, 15.505], [5.855, 2.628, 13.759], [1.958, 6.71, 16.505], [8.998, 6.857, 18.372], [2.045, 9.575, 16.784], [9.972, 1.522, 13.483], [1.667, 5.46, 11.846], [0.43, 0.965, 18.989], [7.519, 4.302, 19.003]]}, "structure_after_r2SCAN": {"cell_angstrom": [10.5, 10.5, 30.0], "elements": "Si Si O O Si O Si O Si Si O O O O O O Si O O Si O O Si O O O O O Si O O O O Si O O Si Si O O Si O Si Si O O Si Si O O O O O O Si O O O O O O O Si O O Si O Si Si O O Si O O O O O O Hf O Hf O O O Hf O O O O O O O Hf O O Hf O O O Hf O Hf Hf Hf Hf O Hf O Hf Hf O Hf O O O O O Hf O O Hf Hf O O Hf Hf O O O O O O O O O Hf Hf O O O Hf O Hf Hf O P P O P P O O O Po Po O O P O O O O P O O O O O O O O", "tags": "010100001110000111011110010011111110011000011100010101100011100111101110222111122111211111221222111121221221211221212112212121111211122211211112111111111111111111111111111", "positions_angstrom": [[4.026, 0.804, 6.064], [9.196, 3.983, 10.587], [7.85, 9.579, 5.218], [8.021, 6.576, 9.564], [6.425, 9.243, 5.975], [7.815, 1.216, 8.431], [9.622, 6.257, 5.893], [5.628, 2.714, 8.711], [5.112, 6.152, 11.261], [2.889, 2.563, 10.759], [3.495, 3.834, 9.974], [0.784, 2.546, 5.373], [5.471, 4.987, 5.424], [0.204, 5.222, 5.192], [9.85, 6.064, 7.512], [5.535, 7.687, 9.607], [7.041, 2.332, 9.435], [1.888, 9.759, 9.301], [6.724, 6.075, 7.485], [6.488, 6.608, 8.969], [10.413, 4.469, 9.662], [4.089, 2.168, 11.794], [0.356, 2.702, 12.685], [9.876, 7.841, 5.546], [8.093, 5.905, 5.383], [6.586, 6.692, 11.768], [2.8, 4.302, 5.312], [1.184, 4.244, 7.385], [8.092, 6.593, 11.186], [6.557, 2.315, 11.049], [1.581, 6.225, 9.05], [2.408, 1.695, 9.496], [6.822, 5.034, 14.5], [4.732, 4.046, 8.97], [5.736, 5.177, 9.678], [3.598, 0.368, 7.597], [8.024, 10.09, 8.341], [2.111, 6.406, 10.55], [7.028, 6.395, 16.547], [4.524, 2.376, 5.908], [1.084, 0.961, 5.676], [5.212, 10.276, 5.591], [9.383, 9.387, 5.787], [9.069, 9.377, 11.272], [9.619, 2.808, 11.586], [3.122, 8.824, 14.133], [1.238, 4.073, 5.774], [2.177, 0.593, 8.386], [4.113, 4.438, 7.565], [5.116, 9.779, 12.907], [6.049, 7.687, 5.577], [3.664, 6.245, 10.512], [2.629, 0.649, 5.195], [8.351, 9.583, 9.834], [6.429, 3.486, 14.998], [6.734, 9.429, 7.578], [9.28, 9.691, 7.393], [1.032, 0.646, 7.264], [8.105, 3.534, 9.483], [1.541, 2.71, 11.575], [1.457, 7.773, 11.045], [10.432, 10.447, 5.094], [4.257, 4.004, 6.007], [8.182, 10.082, 12.423], [8.734, 5.172, 11.594], [1.574, 9.342, 10.815], [0.12, 9.938, 11.251], [0.467, 5.274, 8.405], [5.465, 3.019, 12.081], [9.053, 7.797, 11.664], [7.546, 2.762, 15.906], [6.55, 6.152, 5.89], [5.737, 9.847, 23.777], [8.203, 8.428, 22.434], [3.188, 9.971, 23.89], [0.336, 8.512, 18.714], [2.705, 2.931, 20.228], [0.372, 1.249, 21.766], [1.682, 2.841, 18.423], [0.21, 9.998, 23.933], [10.039, 1.424, 23.58], [3.82, 9.116, 18.338], [0.529, 8.253, 21.935], [5.231, 6.078, 19.054], [9.806, 4.762, 23.447], [8.59, 9.082, 17.79], [0.377, 9.66, 14.101], [5.551, 0.911, 17.994], [5.757, 9.731, 15.929], [0.333, 4.866, 21.686], [3.299, 6.628, 23.818], [8.227, 4.576, 22.263], [4.313, 1.256, 19.877], [0.802, 3.087, 23.727], [8.672, 6.454, 23.908], [6.959, 10.032, 22.207], [0.577, 1.061, 15.68], [2.904, 4.487, 18.216], [5.52, 5.077, 21.727], [1.448, 8.194, 15.149], [5.767, 1.372, 21.971], [4.548, 8.018, 19.851], [4.442, 8.31, 23.328], [2.132, 3.083, 22.201], [4.119, 10.376, 16.7], [2.955, 8.337, 21.914], [1.844, 10.034, 22.284], [7.04, 7.536, 14.332], [4.494, 1.124, 23.581], [9.437, 1.334, 19.893], [7.958, 6.283, 20.462], [9.864, 8.103, 23.485], [0.612, 6.514, 23.789], [3.047, 6.598, 20.225], [3.032, 4.875, 21.974], [8.444, 2.709, 20.855], [6.02, 1.814, 24.589], [4.008, 4.791, 19.938], [5.525, 10.149, 20.247], [8.89, 3.034, 24.289], [7.168, 6.402, 22.391], [9.021, 4.47, 20.254], [8.278, 0.944, 22.859], [5.198, 3.034, 19.407], [4.562, 5.011, 23.482], [7.205, 6.408, 18.541], [5.326, 3.628, 16.237], [2.527, 10.153, 20.33], [10.263, 8.015, 16.308], [3.718, 3.088, 23.652], [8.078, 1.448, 18.385], [0.832, 6.68, 13.842], [3.205, 1.238, 15.472], [5.79, 6.84, 23.765], [2.972, 1.219, 22.06], [1.925, 6.538, 22.22], [6.667, 2.791, 17.76], [5.65, 8.085, 21.644], [6.25, 4.367, 24.269], [6.369, 8.21, 18.86], [1.768, 9.877, 18.527], [3.049, 1.214, 18.214], [7.055, 10.093, 18.706], [7.079, 2.881, 23.349], [10.444, 3.42, 19.249], [3.868, 8.87, 12.782], [1.304, 5.358, 13.27], [8.2, 10.297, 20.371], [9.735, 8.06, 17.726], [10.108, 0.382, 14.553], [8.79, 0.084, 15.209], [5.143, 4.63, 12.054], [2.63, 4.961, 13.962], [6.922, 9.687, 14.072], [3.344, 5.145, 15.987], [4.897, 6.494, 15.254], [1.73, 2.33, 13.867], [6.428, 6.395, 15.153], [4.28, 7.455, 12.452], [1.746, 3.069, 16.328], [0.246, 4.242, 13.443], [2.916, 9.654, 11.788], [1.861, 1.921, 15.288], [5.97, 2.715, 13.644], [2.298, 6.766, 16.322], [9.253, 6.686, 18.188], [2.174, 9.545, 16.554], [9.996, 1.469, 13.48], [1.555, 5.408, 11.754], [0.55, 0.984, 18.702], [7.641, 4.345, 18.662]]}, "run_times": ["melt and quench of 2 cells with the learned potential PET-MAD, 64 runs (171 atoms): 2,550 to 6,141 s each on 4 vCPUs (AMD EPYC, Intel Xeon).", "r²SCAN relaxation, 126 runs (171 atoms): 370 to 3,231 s each on 16 vCPUs (AMD EPYC, Intel Xeon).", "HSE06 single point, 4 runs (171 atoms): 713 to 1,000 s each on 16 vCPUs (AMD EPYC)."]}